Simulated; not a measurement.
{"reaction": "Zr(MeCp)F3 → Zr(MeCp)F2 + F", "what": "Loss of F from trifluoro(methylcyclopentadienyl)zirconium as a radical, in the gas", "ligands": {"MeCp": "methylcyclopentadienyl"}, "about": "Each species is calculated as one uncharged molecule in vacuum, in its lowest form found, whatever its form in a real solid, liquid or vapour. Molecules are chosen to fill series, and some have never been made.", "series": ["Loss of F from M(MeCp)F3 as a radical, in the gas", "Loss of X from Zr(MeCp)X3 as a radical, in the gas", "Loss of F from ZrF3Z as a radical, in the gas"], "method": {"program": "The DFT code, in Gaussian basis sets, with all electrons and scalar relativity (X2C).", "structures": "Shapes, conformers and spins were searched with the learned potential OrbMol-v2. The lowest few of each spin were then relaxed in PBE0-D3(BJ), which also gave the harmonic vibrations. That used x2c-TZVPPall on C and H, and the energies' basis on other atoms.", "energies": "Single points on those structures, each with a search for lower electronic states, in x2c-TZVPPall (quadruple zeta from K on) with added diffuse functions, and with no counterpoise correction. Open shells are unrestricted, and so is a singlet where that lowers it. Each species has the spin that is lowest in ωB97M-V, which is the main method. ωB97M(2) is a double hybrid. Its second-order term can fail badly for a partly filled d shell, above all in the first row.", "CCSD(T)": "On restricted Hartree–Fock orbitals, in x2c-TZVPPall, plus MP2's change on going to x2c-QZVPPall with added diffuse functions. Hf to Hg instead have cc-pwCVTZ-PP and cc-pwCVQZ-PP, with core potentials. The valence is correlated, with any shells just under it, and the rest is frozen. It isn't extrapolated to a complete basis.", "thermal_terms": "An ideal gas at 1 bar, of rigid rotors with PBE0-D3(BJ)'s unscaled harmonic vibrations. The entropy of modes under about 100 cm⁻¹ is damped by Grimme's formula. Only one conformer counts, so entropies and free energies of floppy molecules are rough. All the methods share these terms, and the spin–orbit shift.", "charges_and_bond_orders": "Intrinsic charges and spin populations come from the DFT code's own form of intrinsic atomic orbitals, and bond orders are Wiberg–Mayer indices in similar orbitals.", "spin_orbit_coupling": "Its shift is that of self-consistent two-component PBE0, in a triple-zeta basis with spin–orbit core potentials on heavy atoms. A light degenerate radical has its first-order lowering instead, and a free F, Cl or Br atom has its hydride's shift plus that lowering (an atom's from the DFT code's built-in PBE atom)."}, "check_against_measurements": "This reaction counts as unchecked, as the check had too few cases like it. On 30 measured transition metals' bond enthalpies (nearly all to F, Cl or methyl, and none of them to Zr or Hf), ωB97M-V is off by a mean of 18 kJ/mol (4.8%), and passes the marks that were set beforehand.", "check_of_the_search": "Of 139 random reactions that were searched again, with 2.5 times the effort and other random starts, 0 of 263 species and 2 of 32 saddles came out over 4 kJ/mol lower. The largest fall in a barrier was 41 kJ/mol (13%). The reaction enthalpies moved by a mean of 0.1 kJ/mol (0.04%). That leaves out 1 whose repeat hadn't ended.", "products_less_reactants": {"enthalpy_at_298_K_kJ_per_mol": {"ωB97M-V": 627.5, "PBE0-D3(BJ)": 611.8, "r²SCAN-D4": 627.5, "ωB97M(2)": 625.5, "CCSD(T)": 624.7}, "agreement": "The 5 values agree on its sign. They span 16 kJ/mol, or 3% of ωB97M-V's.", "its_parts_kJ_per_mol": {"ωB97M-V electronic energy": 633.3, "spin–orbit shift": -1.7, "PBE0-D3(BJ) zero-point energy": -7.5, "heating to 298 K": 3.4}, "PBE0-D3(BJ)_entropy_at_298_K_J_per_mol_K": 146, "ωB97M-V_Gibbs_energy_at_1_bar_kJ_per_mol": {"298 K": 584, "500 K": 555, "700 K": 527}, "D3(BJ)_dispersion's_part_of_PBE0's_value_kJ_per_mol": 3.8}, "the_broken_bond_in_PBE0-D3(BJ)": {"ligand": "F", "distances_Å": {"Zr–F": 1.914}, "bond_order": 0.81, "relaxed_force_constant_N_per_m": 364, "ligand's_intrinsic_charge_e": -0.51, "ligand's_Bader_charge_e": -0.71, "electronic_energy_to_part_the_unrelaxed_fragments_kJ_per_mol": 654, "their_relaxation_afterwards_kJ_per_mol": {"the rest": -37, "the ligand": 0}}, "ceilings_on_the_rate": {"method": "A rough ceiling, as no path was searched: the equilibrium constant, times the rate at which the two products would rejoin if every collision of hard spheres 5 Å across did so, and at most kT/h. A barrier to rejoining, a change of spin or the need to line up makes the real rate lower, perhaps by powers of ten. It's the forward rate alone, in the high-pressure limit, so a small molecule at a reactor's pressure can be far slower, and a surface far faster. The rates aren't checked against measurements, and an error of 10 kJ/mol changes one 8-fold at 300 °C. The methods share their entropies, whose error can be tenfold too, and isn't in the spread.", "200 °C": {"log10_of_the_rate_per_s": {"ωB97M-V": -51.8, "PBE0-D3(BJ)": -50.0, "r²SCAN-D4": -51.8, "ωB97M(2)": -51.5, "CCSD(T)": -51.4}, "spread_across_methods_in_powers_of_ten": 1.7, "in_ωB97M-V": {"set_by": "the products' parting", "ΔH_kJ_per_mol": 628, "log10_of_the_prefactor_of_exp(−ΔH/RT)_per_s": 17.6}}, "300 °C": {"log10_of_the_rate_per_s": {"ωB97M-V": -39.7, "PBE0-D3(BJ)": -38.3, "r²SCAN-D4": -39.7, "ωB97M(2)": -39.6, "CCSD(T)": -39.5}, "spread_across_methods_in_powers_of_ten": 1.4, "in_ωB97M-V": {"set_by": "the products' parting", "ΔH_kJ_per_mol": 628, "log10_of_the_prefactor_of_exp(−ΔH/RT)_per_s": 17.5}}, "400 °C": {"log10_of_the_rate_per_s": {"ωB97M-V": -31.3, "PBE0-D3(BJ)": -30.1, "r²SCAN-D4": -31.3, "ωB97M(2)": -31.1, "CCSD(T)": -31.1}, "spread_across_methods_in_powers_of_ten": 1.2, "in_ωB97M-V": {"set_by": "the products' parting", "ΔH_kJ_per_mol": 628, "log10_of_the_prefactor_of_exp(−ΔH/RT)_per_s": 17.4}}}, "species": [{"species": "Zr(MeCp)F3", "name": "trifluoro(methylcyclopentadienyl)zirconium", "formula": "C6H7F3Zr", "spin": "singlet", "starts_relaxed": {"by the learned potential": 24, "by DFT, until clearly higher": 2}, "in_PBE0-D3(BJ)": {"bonds_to_the_centre": [{"ligand": "MeCp", "count": 1, "binds": "by 5 of its 5 possible donor atoms", "distances_Å": {"Zr–C": [2.501, 2.505, 2.512, 2.513, 2.543]}, "sum_of_those_bonds'_orders": 1.16, "ligand's_intrinsic_charge_e": -0.29}, {"ligand": "F", "count": 3, "distances_Å": {"Zr–F": 1.912}, "bond_order": 0.81, "relaxed_force_constant_N_per_m": 368, "ligand's_intrinsic_charge_e": -0.5}], "angles_degrees": {"F–Zr–F": [106, 107], "F–Zr–MeCp": [111, 113]}, "centre's_charge_e": {"intrinsic": 1.8, "Bader": 2.6}, "dipole_moment_D": 3.35, "highest_filled_level_eV": -7.53, "orbital_gap_eV": 6.63, "zero_point_energy_kJ_per_mol": 310.0, "entropy_at_298_K_J_per_mol_K": 440, "strongest_harmonic_infrared_bands_[cm⁻¹,km/mol]": [[372, 31], [629, 174], [636, 133], [645, 130], [830, 108]], "atoms_Å": "Zr 0.000 0.000 0.000; C 0.621 1.093 -2.175; C -0.791 1.176 -2.111; C -1.759 0.517 -3.031; C -1.104 2.015 -1.019; C 0.102 2.462 -0.428; C 1.170 1.894 -1.148; H 1.183 0.503 -2.886; H -1.862 1.097 -3.952; H -2.746 0.436 -2.575; H -1.433 -0.488 -3.301; H -2.101 2.259 -0.680; H 0.182 3.099 0.440; H 2.220 2.010 -0.929; F 1.755 -0.641 0.407; F -0.949 -1.474 -0.768; F -0.849 0.384 1.670"}}, {"species": "Zr(MeCp)F2", "name": "difluoro(methylcyclopentadienyl)zirconium", "formula": "C6H7F2Zr", "spin": "doublet", "⟨S²⟩_in_ωB97M-V": 0.751, "starts_relaxed": {"by the learned potential": 24, "by DFT, until clearly higher": 1}, "in_PBE0-D3(BJ)": {"bonds_to_the_centre": [{"ligand": "MeCp", "count": 1, "binds": "by 5 of its 5 possible donor atoms", "distances_Å": {"Zr–C": [2.465, 2.465, 2.474, 2.523, 2.538]}, "sum_of_those_bonds'_orders": 1.26, "ligand's_intrinsic_charge_e": -0.33}, {"ligand": "F", "count": 2, "distances_Å": {"Zr–F": 1.925}, "bond_order": 0.81, "relaxed_force_constant_N_per_m": 348, "ligand's_intrinsic_charge_e": -0.52}], "angles_degrees": {"F–Zr–F": [118], "F–Zr–MeCp": [117, 125]}, "centre's_charge_e": {"intrinsic": 1.37, "Bader": 2.03}, "centre's_intrinsic_spin_population": 0.98, "dipole_moment_D": 2.72, "highest_filled_level_eV": -4.97, "orbital_gap_eV": 3.39, "zero_point_energy_kJ_per_mol": 302.5, "entropy_at_298_K_J_per_mol_K": 427, "strongest_harmonic_infrared_bands_[cm⁻¹,km/mol]": [[606, 106], [628, 161], [805, 58], [868, 25], [1052, 22]], "atoms_Å": "Zr 0.000 0.000 0.000; C 0.923 -0.910 -2.097; C 0.640 -2.068 -1.323; C -0.376 -3.113 -1.642; C 1.481 -2.033 -0.200; C 2.298 -0.876 -0.271; C 1.973 -0.199 -1.464; H 0.461 -0.660 -3.041; H -0.834 -3.514 -0.738; H -1.170 -2.713 -2.274; H 0.087 -3.944 -2.180; H 1.478 -2.754 0.606; H 3.062 -0.593 0.438; H 2.405 0.730 -1.806; F -0.009 1.924 0.034; F -1.386 -0.942 0.949"}}, {"species": "F", "name": "fluorine atom", "formula": "F", "smiles": "[F]", "spin": "doublet", "⟨S²⟩_in_ωB97M-V": 0.752}], "run_times": ["search over shapes, conformers and spins, with the learned potential OrbMol-v2, 2 runs (16 to 17 atoms): 73 to 83 s each on 4 vCPUs (AMD EPYC).", "PBE0-D3(BJ) relaxations and vibrations, in the DFT code, 2 runs (16 to 17 atoms): 310 to 462 s each on 8 vCPUs (AMD EPYC).", "single points in four functionals, with PBE0's charges and bond orders, in the DFT code, 2 runs (16 to 17 atoms): 174 to 351 s each on 8 vCPUs (AMD EPYC).", "PBE0-D3(BJ) relaxations and vibrations, in the DFT code (1 atoms): 4 s on 4 vCPUs (AMD EPYC).", "single points in four functionals, with PBE0's charges and bond orders, in the DFT code (1 atoms): 3 s on 4 vCPUs (AMD EPYC).", "PBE0 single points without and with spin–orbit coupling, in the DFT code, 2 runs (16 to 17 atoms): 20 to 124 s each on 8 vCPUs (AMD EPYC).", "CCSD(T) in a triple-zeta basis, and MP2 in a quadruple-zeta one, in the DFT code, 2 runs (16 to 17 atoms): 412 to 1,933 s each on 32 vCPUs (AMD EPYC).", "CCSD(T) in a triple-zeta basis, and MP2 in a quadruple-zeta one, in the DFT code, in which at least one calculation stopped for want of memory (16 atoms): 341 s on 16 vCPUs (AMD EPYC).", "PBE0 single points without and with spin–orbit coupling, in the DFT code (2 atoms): 3 s on 4 vCPUs (AMD EPYC).", "CCSD(T) in a triple-zeta basis, and MP2 in a quadruple-zeta one, in the DFT code (1 atoms): 4 s on 4 vCPUs (AMD EPYC).", "PBE0-D3(BJ) single points of the two unrelaxed fragments, in the DFT code (16 atoms): 21 s on 4 vCPUs (AMD EPYC)."]}